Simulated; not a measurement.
{"formula": "Sc3Np(BO3)4", "space_group": "C2", "property": "relaxed structure and formation energy", "method": {"name": "r²SCAN", "program": "dft", "known_error": "On compounds of Pa to Cm in our tests, with or without rVV10, it missed over 50 measured formation enthalpies by 0.07 to 0.08 eV per atom and 147 volumes by 2.2% on average."}, "notes": ["A learned potential took the relaxation's first steps, and DFT finished it. No distortion of lower symmetry was looked for, except any that an order of spins or orbitals brings, so the crystal may be unstable against one.", "The values with spin–orbit coupling rest on a further run, with no atom moved and the spins started along c. All the others leave it out. With Pa to Cm we haven't tested the coupling's effect on the formation energy against measurement, and it can differ much between functionals and between programs.", "The hull is built from a list of measured and predicted phases of these elements, in the same method. Most of those were relaxed by a learned potential and then loosely by DFT, which in a few left the potential's cell as it was.", "In our tests the cohesive energies of 22 transition metals missed by 0.4 eV per atom on average, and a compound carries its elements' errors in proportion.", "In our tests the cohesive energies of Th to Cm missed by up to 1 eV per atom.", "A label such as Sc1 counts that element's sites, in the structure's order.", "Our list of phases has no other structure of this formula, so none was compared.", "A partly filled 5f shell has several states in r²SCAN, and a calculation can end in one that is up to 0.1 eV per atom above the lowest, with another gap and another ranking of the magnetic orders. An order of the 5f electrons can distort a crystal far more here than it really does: in our tests it strained a cubic one by 3.5%.", "The moments on neptunium are the spins alone, without the orbital moment, which opposes the spin and is usually as large or larger. The real moments on neptunium, and their order, may be quite different, or they may vanish.", "Neptunium has no stable isotope, so this crystal is radioactive.", "With spin–orbit coupling a gap in r²SCAN is usually too narrow, so it needn't be nearer the real one than the gap without.", "r²SCAN can choose the wrong magnetic order, or give one to a crystal that really has none."], "caution": "Some of these results are doubtful; see the notes after them.", "structure": {"cell": {"a": 7.646, "b": 9.895, "c": 6.266, "beta": 111.34}, "sites": [["Sc", "2a", 0, 0, 0], ["Sc", "4c", 0.2278, 0.3184, 0.5538], ["Np", "2a", 0, 0.5339, 0], ["B", "2b", 0, 0.0459, 0.5], ["B", "2b", 0, 0.5949, 0.5], ["B", "4c", 0.2249, 0.2702, 0.051], ["O", "2b", 0, 0.1851, 0.5], ["O", "2b", 0, 0.4556, 0.5], ["O", "4c", 0.0691, 0.9758, 0.3574], ["O", "4c", 0.0817, 0.6608, 0.3667], ["O", "4c", 0.1692, 0.3365, 0.2079], ["O", "4c", 0.2129, 0.8487, 0.0886], ["O", "4c", 0.2153, 0.1328, 0.0235]], "relaxed_in": "r²SCAN", "before_relaxation": {"source": "a calculated one from the Alexandria database", "space_group": "R32", "cell": {"a": 9.891, "c": 8.004}, "sites": [["Sc", "9d", 0.5473, 0, 0], ["Np", "3a", 0, 0, 0], ["B", "3b", 0, 0, 0.5], ["B", "9e", 0.4512, 0, 0.5], ["O", "9e", 0.5913, 0, 0.5], ["O", "9e", 0.8597, 0, 0.5], ["O", "18f", 0.0192, 0.2108, 0.1796]]}}, "values": {"formation_energy_eV_per_atom": -3.238, "energy_above_hull_meV_per_atom": 0, "cohesive_energy_eV_per_atom": 7.0, "band_gap_eV": 2.01, "gap_is_direct": true, "least_direct_gap_eV": 2.01, "density_g_per_cm3": 4.57, "volume_Å3_per_atom": 11.04, "magnetic_order": "ferromagnetic", "kind_of_order_is_decided_in_this_method": false, "net_moment_μB_per_formula_unit": 4.0, "formation_energy_with_spin_orbit_eV_per_atom": -3.225, "band_gap_with_spin_orbit_eV": 1.81, "dimensions_of_bonding": 3, "is_polar": true, "nearest_neighbours_Å": {"B–O": 1.37, "Sc–O": 2.06, "Np–O": 2.44}, "neighbours": {"Sc1 and Sc2": "6 O at 2.06 to 2.14 Å [ScO₆ octahedron, angles 77 to 101°]", "Np": "6 O (4 at 2.44 and 2 at 2.49 Å) [distorted NpO₆ trigonal prism; 2 more O at 3.06 Å]", "B1, B2 and B3": "3 O at 1.37 to 1.38 Å", "O1, O2, O3 and O6": "1 B at 1.38 Å and 2 Sc at 2.11 to 2.14 Å", "O4, O5 and O7": "1 B at 1.37 to 1.38 Å, 1 Sc at 2.06 to 2.07 Å (B–O–Sc 130 to 135°) and 1 Np at 2.44 to 2.49 Å"}, "shortest_distances_of_other_pairs_Å": {"Sc–Sc": 3.3, "Sc–Np": 3.84}, "lowest_mixture_of_other_formulas": [{"formula": "ScBO3", "space_group": "R-3c", "share_of_atoms": 0.516, "formation_energy_eV_per_atom": -3.273, "structure_is_from": "the Materials Project"}, {"formula": "Sc3B5O12", "space_group": "Pmna", "share_of_atoms": 0.312, "formation_energy_eV_per_atom": -3.104, "structure_is_from": "the Materials Project"}, {"formula": "NpO2", "space_group": "Fm-3m", "share_of_atoms": 0.15, "formation_energy_eV_per_atom": -3.689, "structure_is_from": "the Materials Project"}, {"formula": "B6O", "space_group": "R-3m", "share_of_atoms": 0.022, "formation_energy_eV_per_atom": -0.753, "structure_is_from": "the Materials Project"}], "energy_above_that_mixture_meV_per_atom": -11}, "notes_on_the_results": {"notes": ["The crystal's relaxation began in space group R32 with 20 atoms in the primitive cell, and didn't keep that symmetry.", "Through its 6 O, each Sc shares edges with 2 Sc, and corners with 2 Np and 6 B. Through its 6 O, Np shares corners with 6 Sc and 6 B. Through its 3 O, B1 shares corners with 6 Sc. Through their 3 O, B2 and B3 each share corners with 4 Sc and 2 Np.", "The formation energy is relative to hcp Sc (ferromagnetic in r²SCAN, unlike the real metal; the moments lower that metal by about 40 meV per Sc atom), α-Np, α-rhombohedral B and O₂ molecules.", "The magnetic order is undecided, since the lowest states are too close to rank with confidence.", "The gap depends on the order: in r²SCAN and on the same k-points, another state, with opposed spins and no net moment, has a gap that is 0.05 eV wider.", "The band gap is direct, at the zone-boundary point k = (0.5, 0.5, −0.5). Both edges of the gap belong to the majority spin. The valence bands are as high at the zone-boundary point k = (0, 1, 0.5), to within 0.01 eV. r²SCAN puts the filled 5f levels of neptunium too high and the empty ones too low, so the real gap may be much wider than r²SCAN's, as it was by 1.5 to 2 eV in our tests of three dioxides. Here k is in the reciprocal axes of the conventional cell.", "A run with spin–orbit coupling can settle in several states, so it was started both afresh and from the saved density of a run without the coupling. The start from the density gives the values with the coupling, since it ended 169 meV per Np atom below the fresh start, which had a gap of 1.32 eV. These starts can't rule out a still lower state. Each run that read the density was on the DFT code, and its time includes a repeat of the run that saved it."]}, "run_times": {"relaxation_and_ground_state": ["The learned potential PET-OMat, first guess at the structure, which DFT may not use (20 atoms): 11 s on 4 vCPUs (AMD EPYC).", "r²SCAN single point, 4 runs (spin-polarised): from 45 s (20 atoms, 54 k-points) to 63 s (40 atoms, 3×3×3 k-mesh, light settings) on 4 vCPUs (Intel Xeon), summing to 3.5 min.", "r²SCAN single point, 7 runs (spin-polarised): from 18 s (40 atoms, 32 k-points, light settings) to 3.8 min (40 atoms, 96 k-points) on 16 vCPUs, summing to 11 min.", "r²SCAN relaxation, 3 runs (spin-polarised): from 45 s (20 atoms, 54 k-points, 5 steps) to 8.5 min (40 atoms, 24 k-points, 11 steps) on 16 vCPUs, summing to 12 min.", "r²SCAN single point with band energies, 3 runs (20 atoms, spin-polarised): from 17 s (36 k-points, bands at 18 k-points) to 3.0 min (200 k-points, bands at 119 k-points) on 16 vCPUs, summing to 5.2 min.", "r²SCAN+SOC single point with band energies, 2 runs (20 atoms, 36 k-points): 2.3 min (bands at 18 k-points) and 8.5 min (with a search for the band edges over many further k-points) on 16 vCPUs (AMD EPYC).", "r²SCAN+SOC single point with band energies, 2 runs (20 atoms, 36 k-points): 8.2 min (bands at 18 k-points) and 39 min (with a search for the band edges over many further k-points) on 4 vCPUs (Intel Xeon).", "Together these used 14 vCPU-hours."]}}